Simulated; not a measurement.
{"fragment": "Al(CH3)2", "formula": "AlC2H6", "face": "θ-CuAl₂(101)", "about": "Part of a network of reactions for the thermal atomic layer deposition of CuAl2 on itself. The slab was cut from the crystal at rev-vdW-DF2's lattice (a = 6.044, c = 4.870 Å), and is 6.3 Å thick, with its lowest 42% of atoms held and Al and Cu outermost. In rev-vdW-DF2 its surface energy is 20% above that of the lowest face that was tried, (001), at chemical potentials midway between those of the film's equilibria with its two neighbouring solids. In rev-vdW-DF2's tests of this slab with Cl, CO and an adatom, a finer k-mesh than the energies' moved an energy of adsorption by up to 0.03 eV (2.5%), a wider cell (where the site was the same) by 0.01 eV (1.1%), and more held layers by 0.11 eV (10.4%), where the percentages are of those energies' mean size. By rev-vdW-DF2's static energies this ending would take up more Al even at the film's Al-poor limit, so a lone fragment here binds to a face that would probably be partly covered. The film is taken to be this form of the crystal, though it may grow in another, or be amorphous.", "method": "Plane-wave PAW DFT. rev-vdW-DF2 made the structures and vibrations, from starts that learned potentials proposed, and r²SCAN+rVV10, optB88-vdW and RPBE are single points on those structures. optB88-vdW is close kin to rev-vdW-DF2, so their agreement shows little, and RPBE has no dispersion, so it binds large fragments too weakly. A star marks what is adsorbed. Each fragment is alone in its cell on a clean face, where a film that grows is crowded and rough. Energies are electronic, with no zero-point energy unless they say so. The slab is Al48Cu24, with its lowest 30 atoms held, in a cell of 1.41 nm² by 22.5 Å, with a dipole correction. Its k-mesh is 2×2 shifted for structures and 3×3 shifted for energies, which are extrapolated from a Gaussian smearing of 0.2 eV. Each energy had a search for lower electronic states. rev-vdW-DF2's also tested for a magnet, and the other methods have spin only where it found one. Free molecules and solids were relaxed in rev-vdW-DF2 too, in cells and meshes of their own, and each method has one cutoff for them and the slab. Atoms count as bonded within 1.22 times the sum of their covalent radii plus 0.1 Å, and hollows of different stacking aren't told apart. Wavenumbers are with the slab held still, so by the reduced mass the stretch of a bond to one of its atoms is too low, by up to about half where that atom is much the lighter.", "search": "The learned potential PET-MAD relaxed 112 starts, which were made by docking it at random sites. It then tried 64 changes to the lowest. Another learned potential relaxed 144 more starts. DFT relaxed 5 of the proposed structures.", "known_errors": ["Against 9 binding energies of H, O and small molecules on Ru, Rh and Ir, derived from measurements, the mean absolute error was 0.33 eV (29% of the mean size) in rev-vdW-DF2, 0.49 (43%) in r²SCAN+rVV10, 0.33 (29%) in optB88-vdW and 0.29 (25%) in RPBE. In rev-vdW-DF2, all of them were too strong. RPBE's error is mostly that of NH₃ and two alkanes, which it binds too weakly or not at all. In rev-vdW-DF2, 7 differences between them of over 0.2 eV (0.61 on average) were 25% off, and 100% had the right sign. So rev-vdW-DF2 missed our pass mark (0.2 eV and 25%, with differences under 50% off and 85% right in sign). Trends between faces are barely tested. No measured case had a halogen, a precursor or a large ligand, or was on Mo or a compound.", "In all 26 whole reactions that were checked against tabulated enthalpies (of metal halides, carbonyls and RuO₄), all four methods put the way from the gaseous precursor to the film too far uphill, by a mean 1.6 to 1.9 eV a molecule (47% to 57% of the mean size). Their spread doesn't show this error, and how it's shared among the steps is unknown.", "A random 75 early fragments were searched again, about three times as hard and from another seed. In rev-vdW-DF2 that found a state over 0.1 eV lower (3% of a mean formation energy) in 6 of them, by at most 0.8 eV. The larger ones among them had had about 50 to 65 starts on PET-MAD, where later ones have 112."], "first_starts_that_became_something_else_on_PET-MAD": {"Al(CH3)* + CH3*": 14}, "formation_energy_eV": {"reaction": "Al(solid) + 2 CH4(g) → Al(CH3)2* + H2(g)", "rev-vdW-DF2": 0.56, "r²SCAN+rVV10": 0.55, "optB88-vdW": 0.37, "RPBE": 1.06, "range": "0.69 eV, 109% of their mean size (0.19 eV without RPBE)", "signs": "agree"}, "in_rev-vdW-DF2": {"bonded": "Al to 1 Al and 1 Cu", "bonds_to_the_slab_Å": {"Al1–Cu(s)": [2.44], "Al1–Al(s)": [2.92]}, "own_bonds_Å": {"Al1–C2": 1.97, "C2–H3": 1.1, "C2–H4": 1.1, "C2–H5": 1.1, "Al1–C6": 1.97, "C6–H7": 1.1, "C6–H8": 1.1, "C6–H9": 1.1}, "bader_charge_e": 0.48, "bader_charges_e": {"Al1": 1.96, "C2": -0.72, "H3": -0.0, "H4": -0.0, "H5": -0.02, "C6": -0.73, "H7": -0.0, "H8": -0.0, "H9": -0.01}, "work_function_eV": {"clean": 4.6, "with_it": 4.57}, "d_band_centre_of_the_bonded_atoms_when_clean_eV": -3.3, "largest_move_of_a_slab_atom_Å": 0.09, "wavenumbers_cm-1": "24 47 48 59 71 112 131 135 220 552 565 580 618 664 708 1164 1172 1386 1389 1392 1401 2915 2918 2983 2985 3000 3000", "structure_Å": "Al1 0.00 0.00 2.06; C2 -1.21 -1.18 3.07; H3 -0.63 -1.91 3.66; H4 -1.81 -0.59 3.78; H5 -1.91 -1.74 2.43; C6 1.34 1.08 3.02; H7 2.16 0.44 3.38; H8 0.88 1.54 3.92; H9 1.79 1.89 2.42; Cu(s) 0.15 -0.40 -0.34; Al(s) -1.30 1.61 0.00"}, "run_times": ["a search for a fragment's poses with the learned potential PET-MAD (81 atoms): 497 s on 16 vCPUs (Intel Xeon).", "relaxations with a learned potential, and not DFT (81 atoms): 32 s on one shared H100.", "rev-vdW-DF2 relaxation of a slab, 6 runs (72 to 81 atoms): 53 to 305 s each on 16 vCPUs (AMD EPYC, Intel Xeon).", "rev-vdW-DF2 single point on a slab, with a search for lower electronic states, 3 runs (72 to 81 atoms): 18 to 313 s each on 16 vCPUs (AMD EPYC, Intel Xeon).", "r²SCAN+rVV10 single point on a slab, with a search for lower electronic states, 2 runs (72 to 81 atoms): 152 to 163 s each on 16 vCPUs (AMD EPYC, Intel Xeon).", "optB88-vdW single point on a slab, with a search for lower electronic states, 2 runs (72 to 81 atoms): 28 to 59 s each on 16 vCPUs (AMD EPYC, Intel Xeon).", "RPBE single point on a slab, with a search for lower electronic states, 2 runs (72 to 81 atoms): 21 to 29 s each on 16 vCPUs (AMD EPYC).", "rev-vdW-DF2 force constants of an adsorbate by finite differences in the DFT code, 2 runs (81 atoms): 659 to 709 s each on 16 vCPUs (Intel Xeon)."]}